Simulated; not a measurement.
{"film": "amorphous InGaZnO₄ of low density (4.75 g/cm³)", "defect": "an oxygen vacancy", "series": "Oxygen vacancies in amorphous InGaZnO₄ of low density (4.75 g/cm³), from site to site", "method": "Plane-wave PAW DFT in our DFT code, at the one k-point (¼, ¼, ¼) and at the film's own fixed lattice. r²SCAN found the structures, with the middle of a smooth cutoff at 330 eV in the searches and then at 540 eV. HSE06, DD-PBE0 and HISS are single points at those structures, at 510 eV. DD-PBE0 has 1/ε∞ = 0.337 of exact exchange, by the film's calculated ε∞, and HISS is a double range-separated hybrid. An even number of electrons was relaxed without spin, and then tested for a lower magnetic state in r²SCAN, but in the hybrids only at saddles with a narrow gap. \"HSE06, relaxed\" is no single point, but has each structure converged again in HSE06. At each charge DFT relaxed starting structures about the site, and for a full shell that stayed there a learned potential proposed more. The lowest form at the site was taken, which needn't be the lowest in the cell. Where hops were searched, it then settled, step by step, into any lower minimum that it reaches with its electrons kept, either over less than 0.2 eV or, if that minimum is no hop away, by a way no higher than its lowest hop. Values are for the settled form unless they say otherwise. A vacancy lies at that O site of the perfect film which is left over when all O are matched to those by the least movement, so it can move while trapped electrons stay on some of the same metals. An ionised one often settles at another site, and its main level then includes that move. Annealing, which wasn't done, would let an ionised one find lower sites and the glass close up further about it, and so raise its levels. A formation energy has the Fermi level at the conduction edge, counts O from ½O₂ and H from ½H₂ at rest, and has Kumagai and Oba's correction for a charge's images. A level (q/q′) is the Fermi level at which those charges tie. Levels are counted from the same method's conduction edge in the perfect cell, with its atoms at rest, so a negative one is in the gap and a positive one in the band. That edge is at Γ, from a 2×2×2 mesh. Electrons that spread over more than a quarter of the atoms are the band's, and give no value. Atoms' shares and charges, lengths and harmonic wavenumbers are r²SCAN's. A free energy adds the ideal gas and three modes for each atom that comes or goes, and no other change in the film's vibrations or edges. To see whether the glass itself had relaxed, each full shell's form was undone, with any missing O put back in the best of up to 25 holes. A form one hop away wasn't, and may include such a gain. It's the end of one of the lowest few hops, and others may end lower. In, Ga and Zn count as bonded to O within 2.65, 2.35 and 2.5 Å, and to H within 2.45, 2.2 and 2.25. A bond to O is broken or made if it passes that by 0.15 Å on both sides. Coordinates are in Å from the O, the vacant site, the H or the middle of two H.", "film's_making": "The film is modelled by 8 cubic, periodic and stoichiometric cells of 168 atoms, with no surface and no hydrogen of their own. A learned potential cooled each from a melt, at 10 K/ps from 1,900 to 700 K, in a swollen box that it then released, which left it less dense, with wider voids. r²SCAN relaxed the cells to zero pressure, though a cube keeps a shear stress of about 1 GPa, and aged them: it put a vacancy (neutral, and +2) or a proton at each O, or a hydride beside each metal atom, relaxed, undid that and relaxed again, and kept any form that was over 0.04 eV lower with no O–O or metal–metal bond. A wider search can still find lower ones. A sputtered or ALD film isn't made so, and its structure may differ.", "known_errors": "At 34 sites r²SCAN's search was repeated with twice the effort and another seed. Of their 60 forms, 49 kept their energy within 0.05 eV. Seven came out lower, by up to 0.4 eV (about 30% of r²SCAN's gap), and four higher, by up to 0.75. Forms in five compositions were relaxed again in cells eight times as large, in r²SCAN at the lower cutoff and with no new search. Some bare vacancies then gave their electrons to the band, and fell by 0.4 to 1.5 eV (30% of r²SCAN's gap or more), so the small cell can hold forms that a film wouldn't. They were all three neutral ones whose filled level lay within 0.3 eV of the conduction edge, three of 13 from there to 0.7, and seven of nine at +1 within 0.6, but none of 13 deeper forms. With electrons kept at the defect, 39 levels moved by 0.05 eV (root mean square; 4% of that gap), and 81 formation energies by 0.06, but 20 others, in which more than five atoms move over 0.5 Å, by 0.18 (15%). At the same structures, 16 r²SCAN levels differed in VASP by 0.04 eV, and 40 formation energies by 0.07 (root mean squares; 3 and 5% of the gap). From each method's conduction edge, 29 levels lay on average 0.57 eV higher in r²SCAN than in the RPA with G₀W₀'s edge, and 0.40 higher in HSE06 (19 and 14% of G₀W₀'s gap). DD-PBE0's and HISS's differed from the RPA's by 2 and 5% of it (root mean squares), though their gaps are 17% wider. Where the ionised vacancy barely stays at its site, how far it settles depends on the search. ", "lab_check": "We found no measured thermodynamic level or formation energy of this defect in an amorphous film, so those and their trends with composition are unchecked. In crystalline ZnO, each method makes the vacancy deep, with no stable +1 charge, as is observed. Its filled level's depth there was 32% (1.0 eV) less than its absorption peak's energy in HSE06, which misses our bar of 0.8 eV, and 9 to 11% less in DD-PBE0 and HISS. With no bar set, 53 neutral vacancies' filled levels in amorphous InGaZnO₄ were compared with the mean optical depths of states in two sorts of transistor, which were put down to vacancies only by comparison with DFT. On average HSE06's were 17 and 31% too shallow, DD-PBE0's 36 and 13% too deep, and HISS's within 15%. HSE06's gap of amorphous InGaZnO₄ is 21% under measured ones, and DD-PBE0's and HISS's are 8 to 9% over.", "cell": {"atoms": "In24 Ga24 Zn24 O96", "side_Å": 13.77, "film's_density_g/cm³": 4.75}, "site": "cell 5, site 161 (In2Ga), an O that was chosen at random, apart from its cell's others", "that_O_in_the_perfect_film": {"its_metals_(and_how_many_O_each_has)": "Ga at 1.82 Å (4 O), In at 2.07 Å (5 O), In at 2.17 Å (5 O)", "Bader_charge_e": -1.3, "electron's_potential_energy_over_the_mean_at_O_eV": 0.21, "atoms_within_3.5_Å_xyz": "O 0.00 0.00 0.00; Ga 0.58 -0.29 -1.70; In -1.88 -0.71 0.51; In 0.95 0.06 1.96; O -1.11 -0.36 2.43; O -0.65 0.68 -2.67; O 0.33 -2.10 -2.08; O 2.28 0.39 -1.90; O 2.22 1.57 1.36; O 2.19 -1.58 1.45; O -0.93 -2.88 0.72; O -2.99 0.73 -0.52; Ga -2.11 1.58 -1.92"}, "cell's_gap_eV": {"r²SCAN": 1.6, "HSE06": 2.72, "DD-PBE0": 4.27, "HISS": 3.61, "HSE06, relaxed": 2.77}, "calculated_static_permittivity_in_the_correction": 8.0, "charges": [{"charge": "+2", "starting_structures": "26, of which 6 went to another place or bonding", "film's_change": {"furthest_move": "Ga by 1.04 Å", "move_over_0.5_Å": "2 Ga, 6 O, 1 In and 2 Zn", "bonds_broken": "1 Ga–O and 2 Zn–O", "bonds_made": "2 In–O, 1 Ga–O and 1 Zn–O"}, "atoms_within_3.5_Å_xyz": "In -1.50 -1.07 -0.17; O -0.81 -0.54 1.83; O 0.05 -1.38 -1.82; In 1.19 0.03 2.18; Ga 0.91 0.14 -2.58; O -2.68 0.55 -0.73; O 2.33 0.76 -1.67; O 2.26 -1.53 1.32; O 2.24 1.61 1.47; O -0.57 1.09 -2.98; O -0.94 -3.09 0.56; Ga -2.07 1.70 -2.08", "formation_energy_eV": {"r²SCAN": 4.96, "HSE06": 5.31, "DD-PBE0": 6.78, "HISS": 6.46, "HSE06, relaxed": 5.39}, "of_which_the_images'_correction_in_r²SCAN_eV": 0.51, "a_lower_form_one_hop_away": {"hop": "the vacancy moves", "barrier_in_r²SCAN_eV": 0.23, "formation_energy_eV": {"r²SCAN": 4.31, "HSE06": 4.57, "DD-PBE0": 5.95, "HISS": 5.57, "HSE06, relaxed": 4.65}}}, {"charge": "+1", "starting_structures": "3, of which 1 gave electrons to the conduction band", "trapped_electrons": {"of_the_highest_filled_level": "In with 4 O has 22% (and gains 0.36 e), Ga with 3 O has 19% (and gains 0.33 e)", "closest_of_those_metals": "In–Ga at 3.14 Å, against 3.33 in the perfect film"}, "film's_change": {"furthest_move": "In by 0.30 Å"}, "trapped_electrons'_Kohn–Sham_level_eV": {"r²SCAN": -1.47, "HSE06": -2.1, "DD-PBE0": -3.46, "HISS": -2.68, "HSE06, relaxed": -2.08}, "formation_energy_eV": {"r²SCAN": 4.56, "HSE06": 4.63, "DD-PBE0": 5.37, "HISS": 5.31, "HSE06, relaxed": 4.66}, "of_which_the_images'_correction_in_r²SCAN_eV": 0.17}, {"charge": "0", "starting_structures": "28", "trapped_electrons": {"of_the_highest_filled_level": "Ga with 3 O has 20% (and gains 0.57 e), In with 4 O has 20% (and gains 0.59 e)", "closest_of_those_metals": "Ga–In at 2.70 Å, against 3.33 in the perfect film"}, "film's_change": {"furthest_move": "In by 0.35 Å"}, "atoms_within_3.5_Å_xyz": "Ga 0.34 -0.35 -1.55; In -1.66 -0.66 0.24; In 1.07 -0.02 2.20; O -0.99 -0.36 2.27; O 2.04 0.43 -1.74; O -0.71 0.71 -2.67; O 2.14 1.54 1.43; O 2.17 -1.58 1.35; O 0.35 -2.16 -2.08; O -3.02 0.83 -0.51; O -0.85 -2.99 0.75; Ga -2.18 1.64 -1.96", "trapped_electrons'_Kohn–Sham_level_eV": {"r²SCAN": -1.25, "HSE06": -1.9, "DD-PBE0": -3.21, "HISS": -2.43, "HSE06, relaxed": -1.95}, "formation_energy_eV": {"r²SCAN": 3.59, "HSE06": 3.35, "DD-PBE0": 3.46, "HISS": 3.69, "HSE06, relaxed": 3.35}, "a_lower_form_one_hop_away": {"hop": "the vacancy moves", "barrier_in_r²SCAN_eV": 1.57, "formation_energy_eV": {"r²SCAN": 3.5, "HSE06": 3.42, "DD-PBE0": 3.63, "HISS": 3.89, "HSE06, relaxed": 3.41}}}], "level_(+2/0)_from_the_conduction_edge_eV": {"r²SCAN": -0.68, "HSE06": -0.98, "DD-PBE0": -1.66, "HISS": -1.39, "HSE06, relaxed": -1.02}, "that_level_with_the_lower_forms_one_hop_away_eV": {"r²SCAN": -0.4, "HSE06": -0.58, "DD-PBE0": -1.16, "HISS": -0.84, "HSE06, relaxed": -0.62}, "stable_charge_at_the_conduction_edge,_before_any_hop": {"r²SCAN": "0", "HSE06": "0", "DD-PBE0": "0", "HISS": "0", "HSE06, relaxed": "0"}, "those_methods_agree_on_it": true, "levels_with_every_charge_at_the_chosen_site_eV": {"(+2/+1)": {"r²SCAN": -0.4, "HSE06": -0.68, "DD-PBE0": -1.41, "HISS": -1.15, "HSE06, relaxed": -0.72}, "(+1/0)": {"r²SCAN": -0.97, "HSE06": -1.28, "DD-PBE0": -1.91, "HISS": -1.62, "HSE06, relaxed": -1.32}}, "correlation_energy_U_there,_the_second_electron's_level_less_the_first's_eV": {"r²SCAN": -0.57, "HSE06": -0.6, "DD-PBE0": -0.5, "HISS": -0.47, "HSE06, relaxed": -0.6}, "notes": ["At charge +1, the program warns of unconfirmed_state in HSE06, DD-PBE0 and relaxed HSE06."], "note_on_the_runs": "A run of rough relaxations has up to four, with the time of all and the steps of the longest.", "run_times": ["rough r²SCAN relaxations of a search, in our DFT code, 34 runs (167 to 168 atoms): 52 to 905 s each on 8 vCPUs (AMD EPYC).", "relaxations with a learned potential, and not DFT, 2 runs (167 atoms): 6 s each on one shared H100.", "r²SCAN relaxation and single point, in our DFT code, 4 runs (167 to 168 atoms): 239 to 870 s each on 8 vCPUs (AMD EPYC).", "single points in HSE06, DD-PBE0, HISS, with the search for lower states, in our DFT code, 4 runs (167 to 168 atoms): 47 to 188 s each on one H200.", "HSE06 relaxation and single point, in our DFT code, 4 runs (167 to 168 atoms): 25 to 73 s each on one H200.", "the molecule O₂ in each method, in our DFT code (2 atoms): 75 s on one H200.", "r²SCAN force constants by finite differences, in our DFT code (168 atoms): 208 s on 8 vCPUs (AMD EPYC).", "single points in r²SCAN, HSE06, DD-PBE0, HISS, with the search for lower states, in our DFT code (168 atoms): 198 s on one H200.", "single points in HSE06, with the search for lower states, in our DFT code (168 atoms): 40 s on one H200."]}